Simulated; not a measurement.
{"property": "hyperfine couplings of a paramagnetic defect, as ESR and ENDOR would see them", "host": "monoclinic HfO₂", "formula": "HfO2", "defect": "Mg on a site of Hf next to an interstitial H", "symbol": "Mg_Hf–H_i", "charge": 0, "spin_S": "1/2", "method": "Every coupling is calculated by DFT, and not measured, in the plane-wave PAW program VASP 6.6.1 (a patched build), with the tensors as in Szász, Hornos, Marsman and Gali (Phys. Rev. B 88, 075202). Each is under its method's name: the screened hybrid HSE06; DD-PBE0, an unscreened hybrid with a share of 1/ε∞ = 0.22 of exact exchange (with ε∞ from r²SCAN in our DFT code); the meta-GGA r²SCAN; or the GGA PBEsol. With less exact exchange a trapped carrier tends to spread further. The cell has 144 sites, on r²SCAN's lattice from our DFT code, with the Γ point alone, a cutoff of 405 eV and the PAW files H, Hf_sv, Mg_pv and O. The starting structure and the spin came from an earlier search over sites, shapes and spins, in r²SCAN and HSE06 in our DFT code. HSE06 relaxed it at that spin, aiming at forces under 0.05 eV/Å. Each method was then made self-consistent at that one structure and spin, from HSE06's orbitals. The contact term includes VASP's perturbative term for the core's polarisation at O, which VASP finds with a GGA's potential in every method. It leaves out the frozen core's polarisation at Hf and Mg. No quadrupole coupling is given for Hf, as the field gradient there depends too much on the PAW file or on spin–orbit coupling. The calculation is scalar-relativistic, with no spin–orbit coupling, and so has no g shift and no orbital term. It has no vibrations either. Nuclear spins, moments and abundances are from EasySpin's table, after Stone (IAEA INDC(NDS)-0658 and 0650).", "lab_check": "For nuclei other than transition-metal guests' own, the method passed its check against 73 measured couplings of 45 centres: HSE06's median error in a coupling's size was 7%, with 65 within 30%. DD-PBE0's was 7%, r²SCAN's 10% and PBEsol's 19%. HSE06's median error in 16 measured quadrupole couplings' sizes was 8%, and 58 of 71 centres had the point group of their source's model. Signs weren't checked, and many of the measured values were read from abstracts or from others' tables. Another 8 measured centres have no finished calculation.", "known_error": "In tests in HSE06 on a few centres, the largest coupling of the atom with the most spin changed by up to 7% in a cell twice as large (5 centres, in SiC, AlN, Si₃N₄ and HfO₂), by up to 3% with a higher cutoff and finer grids (9 centres), and by under 1% when relaxed further (10). In the first two of those tests, weaker couplings changed by up to 11% and 6%. All of those were at the Γ point. For five more centres in smaller cells of InGaZnO₄, In₂O₃ and ZnO, three of them at a mean-value point, the higher cutoff and finer grids changed none by over 4%. In narrower gaps the spin reaches further, and the errors are larger: for Se⁺ in Si, in PBEsol, 512 sites on a mesh changed the nearest Si's coupling by about 20%, and a weaker one by over a factor of two. Each PAW file was tested on a few small radicals or free ions, against all-electron X2C in PySCF in the same functional, with the coupling's operator by our own code. Each isotope below has VASP's error in a for the worst test with s-like spin, and for the worst with pure p or d spin, whose a comes from polarisation alone, where there was such a test. Those errors are percentages of the all-electron HSE06 value, and a positive one lies on the side away from zero. With p or d spin, much of r²SCAN's and PBEsol's difference from HSE06 in a is this error in the core's treatment, so b and the atoms' spins compare the functionals more fairly. The field gradients weren't tested in that way. Quadrupole couplings of B, Zn, Ga, Ge and In may be somewhat off. Searching 61 defects again, with three times the random moves, found a lower state at 7 of their 183 stable charges (4%).", "definitions": "Couplings are for H = S·A·I, with the state's whole spin S, and include the sign of the isotope's magnetic moment. The isotropic part a is the contact term. The axial part b is half of the dipolar principal value of largest size, so an axial tensor has a + 2b along its axis and a − b across it. At g = 2, 28.0 MHz splits a line by 1 mT. Vzz is the electric field gradient's principal value of largest size, and η is |Vxx − Vyy|/|Vzz|. In the methods other than HSE06, b and Vzz are from the principal values whose axes lie nearest to HSE06's. An atom's spin is the net spin, in electrons, of all the space that is nearer to it than to any other atom, so a vacancy's is shared among its neighbours. The parts by angular momentum are those within its PAW sphere, which misses much of a diffuse orbital and can take in some of a neighbour's. Places are in Å from the defect's middle. They and the axes are in the Cartesian frame of the primitive cell below. A small v is a vacancy.", "notes": ["In the search this charge was never the lowest, at any Fermi level in the gap, so it would be seen only out of equilibrium, as after light or irradiation."], "structure_in_HSE06": {"in_words": "One Mg lies on a 7-fold site of Hf, with 7 O at 2.04 to 2.56 Å and 1 H at 2.09 Å. One H lies between the sites, with 1 O at 0.99 Å. Those two atoms are 2.09 Å apart.", "atoms_as_element_x_y_z_spin": ["Mg 0.95 -0.35 -0.26 0.00", "H -0.95 0.35 0.26 0.00", "O -0.50 1.23 0.38 0.01", "O -0.98 -1.13 -0.57 0.03", "O 1.47 -1.68 1.19 0.00", "O 1.89 -1.77 -1.48 0.00", "O 2.27 0.97 -1.29 0.03", "O 1.91 0.92 1.42 0.00", "O -2.81 0.97 -1.24 0.00", "Hf -2.21 2.48 0.16 0.00", "O 0.02 0.46 -2.50 0.70", "O -3.23 0.89 1.37 0.00", "O -0.86 0.51 3.06 0.00", "Hf 0.35 1.98 2.35 0.00", "O 0.39 1.26 -4.67 0.23"]}, "spin_on_all_atoms_by_element": {"HSE06": {"H": 0.0, "Hf": -0.03, "Mg": 0.0, "O": 1.03}, "DD-PBE0": {"H": 0.0, "Hf": -0.03, "Mg": 0.0, "O": 1.03}, "r²SCAN": {"H": 0.0, "Hf": -0.03, "Mg": 0.0, "O": 1.03}, "PBEsol": {"H": 0.0, "Hf": -0.02, "Mg": 0.0, "O": 1.02}}, "isotopes": {"¹H": {"I": "1/2", "γ/2π_MHz/T": 42.577, "natural_abundance_percent": 99.9885, "tests_on_radicals": {"with s-like spin": {"all_electron_a_in_HSE06_MHz": 1440, "VASP's_error_percent": {"HSE06": 0, "r²SCAN": 1, "PBEsol": 0}}}}, "²⁵Mg": {"I": "5/2", "γ/2π_MHz/T": -2.608, "Q_barn": 0.199, "natural_abundance_percent": 10.0, "tests_on_radicals": {"with s-like spin": {"all_electron_a_in_HSE06_MHz": -177, "VASP's_error_percent": {"HSE06": 0, "r²SCAN": -6, "PBEsol": 0}}, "VASP's_error_in_b_in_HSE06_percent": 1}}, "¹⁷O": {"I": "5/2", "γ/2π_MHz/T": -5.774, "Q_barn": -0.0256, "natural_abundance_percent": 0.038, "tests_on_radicals": {"with s-like spin": {"all_electron_a_in_HSE06_MHz": -275, "VASP's_error_percent": {"HSE06": 3, "r²SCAN": 15, "PBEsol": 6}}, "with pure p spin": {"all_electron_a_in_HSE06_MHz": -58.8, "VASP's_error_percent": {"HSE06": 5, "r²SCAN": 69, "PBEsol": 19}}, "VASP's_error_in_b_in_HSE06_percent": 2}}, "¹⁷⁷Hf": {"I": "7/2", "γ/2π_MHz/T": 1.728, "Q_barn": 3.37, "natural_abundance_percent": 18.6, "tests_on_radicals": {"with pure d spin": "none", "with s-like spin": {"all_electron_a_in_HSE06_MHz": 511, "VASP's_error_percent": {"HSE06": 10, "r²SCAN": 10, "PBEsol": 12}}, "VASP's_error_in_b_in_HSE06_percent": -7}}}, "about_the_shells": "No symmetry was imposed on the runs. The approximate point group has those of the crystal's operations that keep the nearby atoms within 0.07 Å (0.2 Å in a flexible network, if its bonds match), and the main spins and their couplings within 15%, in HSE06 or on a mesh if one was run. Spins and tensors are averaged over it, since the supercell and its k-point often have less symmetry than the defect. Where they split like nuclei by more than that, the group found is too low. A shell is the nuclei of one element that lie about as far from the defect's middle and whose principal values match within about 5% of the largest, by symmetry or by chance. Its values are their mean, and its place, neighbours and axis are those of one of them. Only the defect's own atoms, those with the most spin and the most strongly coupled are given, and none that lies nearly as close to the defect's image in the next cell. The values are for one frozen structure, whose spin can be gathered on fewer atoms than ESR finds. A real centre that hops or tunnels between like distortions shows their average, and one on another of the host's sites may differ.", "approximate_point_group": "C1", "shells": [{"nucleus": "¹H", "count": 1, "role": "the defect's own", "place_Å": "-0.95 0.35 0.26", "from_the_nearest_atom_with_the_most_spin_Å": 2.93, "neighbours": "1 O at 0.99 Å, 1 Mg at 2.09 Å and 1 Hf at 2.48 Å", "spin_on_each_atom": {"HSE06": 0.0, "DD-PBE0": 0.0, "r²SCAN": 0.0, "PBEsol": 0.0}, "isotropic_a_MHz": {"HSE06": -0.44, "DD-PBE0": -0.46, "r²SCAN": -0.59, "PBEsol": -0.61}, "axial_b_MHz": {"HSE06": 2.42, "DD-PBE0": 2.38, "r²SCAN": 2.19, "PBEsol": 1.89}, "principal_values_in_HSE06_MHz": [4.41, -3.99, -1.75], "axis_of_b_in_HSE06": "-0.36 0.04 0.93"}, {"nucleus": "²⁵Mg", "count": 1, "role": "the defect's own", "place_Å": "0.95 -0.35 -0.26", "from_the_nearest_atom_with_the_most_spin_Å": 2.56, "neighbours": "6 O at 2.04 to 2.31 Å and 1 H at 2.09 Å", "spin_on_each_atom": {"HSE06": 0.002, "DD-PBE0": 0.002, "r²SCAN": 0.001, "PBEsol": 0.002}, "spin_in_its_sphere_in_HSE06": {"s": -0.001}, "isotropic_a_MHz": {"HSE06": 1.95, "DD-PBE0": 1.91, "r²SCAN": 1.75, "PBEsol": 1.21}, "axial_b_MHz": {"HSE06": -0.25, "DD-PBE0": -0.24, "r²SCAN": -0.21, "PBEsol": -0.19}, "principal_values_in_HSE06_MHz": [2.2, 2.19, 1.45], "axis_of_b_in_HSE06": "0.37 -0.33 0.87", "quadrupole_coupling_eQVzz/h_MHz": {"HSE06": -4.79, "DD-PBE0": -4.75, "r²SCAN": -4.77, "PBEsol": -4.36}, "η_in_HSE06": 0.28}, {"nucleus": "¹⁷O", "count": 1, "role": "the one with the most spin in HSE06", "place_Å": "0.02 0.46 -2.50", "neighbours": "2 Hf at 2.06 to 2.10 Å and 1 O at 2.34 Å", "spin_on_each_atom": {"HSE06": 0.705, "DD-PBE0": 0.69, "r²SCAN": 0.636, "PBEsol": 0.538}, "spin_in_its_sphere_in_HSE06": {"s": 0.011, "p": 0.583}, "isotropic_a_MHz": {"HSE06": -45.6, "DD-PBE0": -43.0, "r²SCAN": -81.4, "PBEsol": -25.2}, "core's_part_of_a_in_HSE06_MHz": 93.1, "axial_b_MHz": {"HSE06": -109, "DD-PBE0": -107, "r²SCAN": -99.1, "PBEsol": -81.5}, "principal_values_in_HSE06_MHz": [-263, 64.0, 62.1], "axis_of_b_in_HSE06": "0.12 -0.13 0.98", "quadrupole_coupling_eQVzz/h_MHz": {"HSE06": -12.5, "DD-PBE0": -12.2, "r²SCAN": -11.0, "PBEsol": -8.85}, "η_in_HSE06": 0.29}, {"nucleus": "¹⁷O", "count": 1, "place_Å": "0.39 1.26 -4.67", "from_the_nearest_atom_with_the_most_spin_Å": 2.34, "neighbours": "3 Hf at 2.08 to 2.15 Å and 1 O at 2.34 Å", "spin_on_each_atom": {"HSE06": 0.234, "DD-PBE0": 0.24, "r²SCAN": 0.253, "PBEsol": 0.267}, "spin_in_its_sphere_in_HSE06": {"s": 0.007, "p": 0.203}, "isotropic_a_MHz": {"HSE06": -40.7, "DD-PBE0": -38.6, "r²SCAN": -50.6, "PBEsol": -26.8}, "core's_part_of_a_in_HSE06_MHz": 33.2, "axial_b_MHz": {"HSE06": -39.0, "DD-PBE0": -39.9, "r²SCAN": -41.5, "PBEsol": -41.7}, "principal_values_in_HSE06_MHz": [-119, -2.13, -1.31], "axis_of_b_in_HSE06": "-0.30 -0.49 0.82", "quadrupole_coupling_eQVzz/h_MHz": {"HSE06": -3.33, "DD-PBE0": -3.48, "r²SCAN": -3.71, "PBEsol": -3.87}, "η_in_HSE06": 0.37}, {"nucleus": "¹⁷⁷Hf", "count": 1, "place_Å": "1.27 2.06 -2.88", "from_the_nearest_atom_with_the_most_spin_Å": 2.06, "neighbours": "7 O at 2.06 to 2.17 Å", "spin_on_each_atom": {"HSE06": -0.017, "DD-PBE0": -0.017, "r²SCAN": -0.016, "PBEsol": -0.013}, "spin_in_its_sphere_in_HSE06": {"s": -0.001, "p": -0.001, "d": -0.017}, "isotropic_a_MHz": {"HSE06": -23.3, "DD-PBE0": -22.7, "r²SCAN": -22.3, "PBEsol": -18.3}, "axial_b_MHz": {"HSE06": 0.73, "DD-PBE0": 0.71, "r²SCAN": 0.7, "PBEsol": 0.53}, "principal_values_in_HSE06_MHz": [-24.2, -23.9, -21.8], "axis_of_b_in_HSE06": "0.75 -0.66 0.07"}, {"nucleus": "¹⁷O", "count": 1, "place_Å": "-0.98 -1.13 -0.57", "from_the_nearest_atom_with_the_most_spin_Å": 2.7, "neighbours": "1 H at 1.69 Å, 2 Hf at 2.06 to 2.10 Å and 1 Mg at 2.11 Å", "spin_on_each_atom": {"HSE06": 0.034, "DD-PBE0": 0.035, "r²SCAN": 0.041, "PBEsol": 0.046}, "spin_in_its_sphere_in_HSE06": {"s": 0.001, "p": 0.03}, "isotropic_a_MHz": {"HSE06": -8.35, "DD-PBE0": -8.06, "r²SCAN": -9.87, "PBEsol": -5.93}, "core's_part_of_a_in_HSE06_MHz": 4.86, "axial_b_MHz": {"HSE06": -6.02, "DD-PBE0": -6.18, "r²SCAN": -7.1, "PBEsol": -7.45}, "principal_values_in_HSE06_MHz": [-20.4, -2.41, -2.24], "axis_of_b_in_HSE06": "-0.51 -0.61 0.61", "quadrupole_coupling_eQVzz/h_MHz": {"HSE06": 1.16, "DD-PBE0": 1.16, "r²SCAN": 1.2, "PBEsol": 1.16}, "η_in_HSE06": 0.71}, {"nucleus": "¹⁷⁷Hf", "count": 1, "place_Å": "-1.76 -0.64 -2.46", "from_the_nearest_atom_with_the_most_spin_Å": 2.1, "neighbours": "7 O at 2.04 to 2.27 Å", "spin_on_each_atom": {"HSE06": -0.008, "DD-PBE0": -0.008, "r²SCAN": -0.009, "PBEsol": -0.007}, "spin_in_its_sphere_in_HSE06": {"p": -0.001, "d": -0.009}, "isotropic_a_MHz": {"HSE06": -18.0, "DD-PBE0": -17.4, "r²SCAN": -17.9, "PBEsol": -13.6}, "axial_b_MHz": {"HSE06": -0.66, "DD-PBE0": -0.63, "r²SCAN": -0.56, "PBEsol": -0.39}, "principal_values_in_HSE06_MHz": [-19.3, -17.9, -16.9], "axis_of_b_in_HSE06": "0.79 0.59 0.16"}, {"nucleus": "¹⁷O", "count": 1, "place_Å": "2.27 0.97 -1.29", "from_the_nearest_atom_with_the_most_spin_Å": 2.6, "neighbours": "1 Mg at 2.13 Å and 3 Hf at 2.14 to 2.22 Å", "spin_on_each_atom": {"HSE06": 0.027, "DD-PBE0": 0.028, "r²SCAN": 0.033, "PBEsol": 0.038}, "spin_in_its_sphere_in_HSE06": {"s": 0.001, "p": 0.024}, "isotropic_a_MHz": {"HSE06": -4.79, "DD-PBE0": -4.51, "r²SCAN": -6.01, "PBEsol": -3.04}, "core's_part_of_a_in_HSE06_MHz": 3.99, "axial_b_MHz": {"HSE06": -5.0, "DD-PBE0": -5.11, "r²SCAN": -5.92, "PBEsol": -6.18}, "principal_values_in_HSE06_MHz": [-14.8, 0.33, 0.1], "axis_of_b_in_HSE06": "0.98 0.11 0.16", "quadrupole_coupling_eQVzz/h_MHz": {"HSE06": 0.79, "DD-PBE0": 0.78, "r²SCAN": 0.8, "PBEsol": 0.78}, "η_in_HSE06": 0.78}], "agreement_between_methods": {"about": "Each is against HSE06. The overlap is 1 − Σ|s − s′|/Σ(|s| + |s′|) over all atoms, and is 1 where their spins are the same. The counts and the mean are over the shells above that have a principal value of 5 MHz or more in HSE06, and the mean is of the changes' sizes, in the principal value whose axis lies nearest to that of HSE06's largest. DD-PBE0 has nearly HSE06's share of exact exchange in this host, so their agreement is little test.", "DD-PBE0": {"overlap_of_the_atoms'_spins": 0.99, "shells_with_the_same_sign_of_a": "6 of 6", "same_strongest_shell": true, "mean_change_in_the_largest_principal_value_percent": 2}, "r²SCAN": {"overlap_of_the_atoms'_spins": 0.93, "shells_with_the_same_sign_of_a": "6 of 6", "same_strongest_shell": true, "mean_change_in_the_largest_principal_value_percent": 11}, "PBEsol": {"overlap_of_the_atoms'_spins": 0.84, "shells_with_the_same_sign_of_a": "6 of 6", "same_strongest_shell": true, "mean_change_in_the_largest_principal_value_percent": 15}}, "host_crystal": {"space_group": "P2_1/c", "primitive_cell_Å": ["5.1136 0.0000 -0.0068", "0.0000 5.1816 0.0000", "-0.8647 0.0000 5.2237"], "supercell_matrix": [[-1, 2, -1], [1, 2, 1], [2, -1, -1]], "nearest_image_Å": 12.4}, "run_times": ["a rough start in PBEsol or PBEsol+U, an HSE06 relaxation, and the couplings in HSE06 and then in the three other methods, in VASP (145 atoms): 11,383 s on 16 vCPUs (AMD EPYC)."]}